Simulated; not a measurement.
{"material": "P4₁2₁2 Ti₅Si₄(001) on Fd-3m MgCu₂(100)", "family": "joints between two conductors", "design": {"substrate": "MgCu2", "film": "Ti5Si4", "fit": 1}, "method": "One abrupt interface between two stoichiometric slabs in vacuum, at 0 K, with the film strained to the substrate. Indices are on the axes of each space group's standard setting. Each crystal was relaxed beforehand in r²SCAN+rVV10 in VASP. The learned potential PET-MAD ranked its faces and endings, and with D3 chose the arrangement, and but for magnetic metals and some other magnets set the film's thinning and inner displacements and each slab's far face, which DFT holds as they are. r²SCAN+rVV10 in our DFT code (PAW, 480 eV, dipole correction) relaxed up to 6 Å on each side of the interface, and the same atoms of each slab alone, for up to three pairs of endings. The values are those of the pair with the highest work of separation less the cost of its two cuts, which is the potential's less what the bare slabs gain in DFT.", "check_against_measurements": {"summary": "The works were compared with published values for 30 pairs. The 6 pairs of solid elements, whose values rest on estimated surface energies, were 0.27 J/m² off (root mean square), but the 24 of a metal on a carbide, nitride or boride, mostly measured as liquid drops and then raised by 28% (the median by which the solid metals' calculated surface energies exceed their liquids' measured surface tensions), were 1.3 J/m² too high on average, and their differences hardly beat predicting none (1.15 against 1.26 J/m²). The work functions of 41 faces, nearly all of elements, were 0.31 eV off, and 0.11 eV too low on average. Works between other compounds, and the distance, are unchecked. About a fifth of the library was added after this comparison: most of its magnets, ordered alloys and semimetals, every crystal of over 24 atoms, and those with Pr, Nd or a noble gas.", "properties": {"work of separation": {"bar": "missed, with an error in a change of 1.18 J/m², against a bar of 0.45 and 1.44 for predicting no change", "least_change_taken_as_resolved": "1.45 J/m²"}, "contact potential": {"bar": "missed, with an error in a change of 0.41 eV, against a bar of 0.30 and 0.82 for predicting no change", "least_change_taken_as_resolved": "0.45 eV"}}}, "warnings": ["Only those faces of Ti₅Si₄ that have small cells were tried, so it may have one of lower energy.", "Nothing tests how far the two crystals would react in time, or whether this interface could be grown. Other faces, endings or oxygen contents can give very different values."], "substrate": {"formula": "MgCu2", "space_group": "Fd-3m", "lattice_lengths_A": [6.94, 6.94, 6.94], "face": "(100)", "cells_in_the_ending": 1, "outer_planes_before_relaxing": "Cu₂, Mg at 0.9 Å, Cu₂ at 1.7 Å, Mg at 2.6 Å", "on_the_relaxed_bare_face": "each element's outermost atom lies at a depth of 0.0 Å for Cu and 0.6 Å for Mg", "bare_work_function_eV": 4.33}, "film": {"formula": "Ti5Si4", "space_group": "P4_12_12", "lattice_lengths_A": [6.679, 6.679, 12.144], "face": "(001)", "cells_in_the_ending": 1, "outer_planes_before_relaxing": "Ti, Ti at 0.4 Å, Si₂ at 0.9 Å, Ti₂ at 1.5 Å", "on_the_relaxed_bare_face": "each element's outermost atom lies at a depth of 0.0 Å for Ti and 0.4 Å for Si", "note": "The lattice lengths are the unstrained crystal's, and the bare levels the strained film's.", "bare_work_function_eV": 3.7}, "fit": "1 cell of Ti₅Si₄(001) on 2 of MgCu₂(100), with [010] along [001], in 48.2 Å² and 78 atoms; the film is strained by +3.9% and +3.9% in the plane and −1.7% along its normal", "values": {"work_of_separation_J_per_m2": 3.34, "shortest_distance_across_A": 2.31, "contact_potential_eV": -0.64}, "standard_errors": {"work_of_separation_J_per_m2": 0.04, "contact_potential_eV": 0.16, "shortest_distance_across_A": 0.03}, "definitions": {"work_of_separation_J_per_m2": "The energy to part the interface into two relaxed slabs, with the film still strained.", "shortest_distance_across_A": "The shortest distance between an atom of the substrate and one of the film.", "contact_potential_eV": "The film's work function less the substrate's, on the bare faces that join.", "standard_errors": "Rough allowances for tied endings, a field in a slab, charge in r²SCAN's bands or a semimetal's gap on the k-mesh. They aren't statistical, and leave out the method's own error."}, "search": ["the learned potential PET-MAD, with D3's dispersion, relaxed 96 placings of 6 pairs of endings, and has a work of separation of 3.73 J/m² for this one", "MgCu₂ ends, before relaxing and in one cell of its face, in Cu₂, Mg at 0.9 Å, Cu₂ at 1.7 Å, Mg at 2.6 Å", "Ti₅Si₄ ends, before relaxing and in one cell of its face, in Ti, Ti at 0.4 Å, Si₂ at 0.9 Å, Ti₂ at 1.5 Å", "Ti₅Si₄ is chiral, and the search may have laid it in either hand"], "other_endings": ["in the same DFT with Ti₅Si₄ ending in Si, Ti at 0.4 Å, Ti at 0.8 Å, Ti at 1.2 Å (the cut goes through a plane of Si₂, and leaves it partly filled, with Si), which ranks 0.06 J/m² behind: contact potential −0.31 eV and work of separation 3.41 J/m², with a bare work function of 4.02 eV for Ti₅Si₄ and Si–Cu nearest across (its joined cell's furthest atom, of Cu, moved 1.96 Å; less sure, for a rearranged joined cell)", "in the same DFT with Ti₅Si₄ ending in Ti, Si₂ at 0.5 Å, Ti₂ at 1.1 Å, Si₂ at 1.8 Å, which ranks 0.14 J/m² behind: contact potential +0.08 eV and work of separation 3.21 J/m², with a bare work function of 4.41 eV for Ti₅Si₄ and Si–Cu nearest across (its joined cell's furthest atom, of Cu, moved 2.37 Å; less sure, for a rearranged joined cell)", "another pair of endings ties with the first, in this ranking or in the potential's alone, so its values could have come first"], "bonding": "shortest distance across 2.31 Å (Si–Cu, the film's atom first); contacts within 1.17 times their covalent radii and 0.7 Å of both atoms' shortest: Si–Cu 10.4 per nm² at 2.31–2.82 Å, Ti–Cu 27.0 per nm² at 2.45–3.05 Å, Si–Mg 4.2 per nm² at 2.66–2.83 Å, Ti–Mg 10.4 per nm² at 3.01–3.29 Å", "structure": {"cell_A": [[4.907, 4.907, 0.0], [-4.907, 4.907, 0.0], [0.0, 0.0, 36.0]], "symbols": "Mg Cu Cu Mg Cu Cu Mg Cu Cu Mg Cu Cu Mg Cu Cu Mg Cu Cu Mg Cu Cu Mg Cu Cu Mg Cu Cu Mg Cu Cu Mg Cu Cu Mg Cu Cu Mg Cu Cu Mg Cu Cu Ti Si Si Ti Ti Si Si Ti Ti Ti Si Si Ti Ti Si Si Ti Ti Ti Si Si Ti Ti Si Si Ti Ti Ti Si Si Ti Ti Si Si Ti Ti", "substrate_atoms": 42, "positions_from_the_learned_potential_A": [[-2.45, 4.9, 6.51], [0.0, 3.66, 7.27], [0.0, 1.24, 7.27], [-2.46, 7.36, 8.14], [-1.23, 4.9, 8.97], [-3.68, 4.9, 8.98], [-0.0, 2.45, 9.85], [-2.45, 6.13, 10.7], [2.45, 3.68, 10.7], [4.91, 4.91, 11.57], [1.23, 2.45, 12.41], [-1.23, 7.36, 12.41], [-2.47, 4.91, 13.26], [0.0, 3.68, 14.13], [0.01, 1.22, 14.12], [2.45, 2.46, 14.97], [-1.25, 4.9, 15.79], [-3.69, 4.91, 15.89], [-0.08, 2.32, 16.64], [-2.37, 6.24, 17.48], [2.6, 3.78, 17.63], [2.45, 4.9, 6.51], [0.0, 8.57, 7.27], [0.0, 6.15, 7.27], [2.45, 7.36, 8.14], [3.68, 4.9, 8.97], [1.22, 4.9, 8.98], [-0.0, 7.36, 9.85], [2.45, 6.13, 10.7], [-2.45, 3.68, 10.7], [-0.0, 4.91, 11.57], [1.23, 7.36, 12.41], [-1.23, 2.45, 12.41], [2.46, 4.9, 13.27], [0.0, 8.59, 14.13], [-0.0, 6.14, 14.14], [2.42, 7.35, 14.96], [3.66, 4.93, 15.84], [1.21, 4.9, 15.87], [-0.02, 7.5, 16.71], [2.45, 6.1, 17.61], [-2.37, 3.59, 17.53], [2.52, 4.77, 29.37], [-2.36, 2.57, 29.49], [-2.38, 7.09, 29.05], [0.12, 7.25, 28.69], [0.04, 2.38, 28.62], [4.61, 4.85, 28.01], [0.46, 4.86, 27.94], [-2.36, 4.82, 27.63], [2.53, 6.53, 27.12], [2.52, 3.45, 26.69], [0.6, 8.24, 26.39], [-0.4, 3.35, 26.23], [0.02, 0.92, 25.67], [0.05, 5.86, 25.61], [-2.39, 6.23, 25.13], [2.52, 5.32, 24.89], [-2.4, 3.33, 24.55], [-0.69, 8.25, 24.17], [1.05, 3.34, 23.78], [-3.88, 5.3, 23.42], [1.02, 6.26, 23.2], [-1.42, 5.85, 22.69], [3.53, 5.85, 22.65], [-0.97, 3.37, 22.09], [2.95, 3.33, 21.96], [1.05, 8.35, 21.59], [1.04, 1.6, 21.19], [1.01, 4.85, 20.78], [-1.87, 4.86, 20.27], [3.84, 4.87, 20.35], [-1.31, 2.41, 19.68], [-1.35, 7.26, 19.67], [1.08, 7.09, 19.21], [1.07, 2.75, 18.97], [-4.16, 4.9, 18.71], [-0.18, 4.91, 18.17]], "relaxed_positions_A": [[-2.45, 4.9, 6.51], [0.0, 3.66, 7.27], [0.0, 1.24, 7.27], [-2.46, 7.36, 8.14], [-1.23, 4.9, 8.97], [-3.68, 4.9, 8.98], [-0.0, 2.45, 9.85], [-2.45, 6.13, 10.7], [2.45, 3.68, 10.7], [4.91, 4.91, 11.57], [1.23, 2.45, 12.41], [-1.23, 7.36, 12.41], [-2.46, 4.92, 13.23], [-0.02, 3.68, 14.13], [-0.02, 1.21, 14.12], [2.44, 2.48, 14.91], [-1.25, 4.99, 15.78], [-3.69, 4.94, 15.9], [-0.08, 2.33, 16.61], [-2.38, 6.44, 17.41], [2.87, 4.17, 18.17], [2.45, 4.9, 6.51], [0.0, 8.57, 7.27], [0.0, 6.15, 7.27], [2.45, 7.36, 8.14], [3.68, 4.9, 8.97], [1.22, 4.9, 8.98], [-0.0, 7.36, 9.85], [2.45, 6.13, 10.7], [-2.45, 3.68, 10.7], [-0.0, 4.91, 11.57], [1.23, 7.36, 12.41], [-1.23, 2.45, 12.41], [2.46, 4.92, 13.26], [-0.02, 8.61, 14.13], [0.03, 6.14, 14.13], [2.41, 7.4, 14.93], [3.65, 4.92, 15.92], [1.23, 4.83, 15.86], [-0.05, 7.56, 16.74], [2.29, 6.3, 17.4], [-2.3, 3.69, 17.51], [2.53, 4.68, 29.38], [-2.35, 2.48, 29.51], [-2.37, 7.0, 29.07], [0.13, 7.16, 28.71], [0.05, 2.3, 28.64], [4.62, 4.76, 28.03], [0.47, 4.77, 27.95], [-2.35, 4.73, 27.65], [2.54, 6.45, 27.14], [2.53, 3.36, 26.71], [0.61, 8.16, 26.4], [-0.39, 3.26, 26.24], [0.03, 0.83, 25.69], [0.06, 5.77, 25.63], [-2.38, 6.14, 25.15], [2.53, 5.23, 24.91], [-2.39, 3.24, 24.56], [-0.68, 8.16, 24.18], [1.06, 3.25, 23.8], [-3.87, 5.22, 23.43], [1.03, 6.17, 23.21], [-1.41, 5.74, 22.7], [3.53, 5.74, 22.65], [-0.94, 3.27, 22.08], [2.96, 3.24, 21.98], [1.06, 8.24, 21.6], [1.04, 1.51, 21.17], [1.03, 4.76, 20.8], [-1.83, 4.72, 20.3], [3.87, 4.74, 20.34], [-1.28, 2.28, 19.64], [-1.32, 7.12, 19.74], [1.11, 6.99, 19.27], [1.14, 2.77, 18.93], [-4.04, 4.91, 18.74], [-0.17, 4.92, 18.18]], "largest_force_eV_per_A": 0.043}, "run_times": ["structure search with the learned potential PET-MAD and D3 (78 atoms): 283 s on 16 vCPUs (AMD EPYC).", "r²SCAN+rVV10 relaxation of a slab in our DFT code, 7 runs (36 to 78 atoms): 27 to 118 s each on 16 vCPUs (AMD EPYC).", "r²SCAN+rVV10 single point of a slab in our DFT code, 7 runs (36 to 78 atoms): 34 to 352 s each on 16 vCPUs (AMD EPYC, Intel Xeon)."]}